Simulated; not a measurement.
{"formula": "HgCd3Te4", "space_group": "P-4m2", "property": "doping limits", "method": {"name": "r²SCAN+rVV10 supercells of the charged native defects, at one k-point, corrected for their size, and set against HSE06's band edges", "program": "VASP 6.6.1, with our DFT code for the band edges and the permittivity, and pydefect 0.10.1 for the correction", "known_error": "Where two crystals' limits differed by 0.75 eV or more, the one with the lower value had reached the higher measured carrier density in 26 of 26 p-type pairs, mostly against three oxides, and 36 of 47 n-type ones, and in wide gaps the limits can be too hopeful by 0.7 eV or more."}, "notes": ["The limits are from vacancies of Hg, Cd and Te; interstitial Hg, Cd and Te; the antisites Te on Hg, Te on Cd, Hg on Te and Cd on Te. Net charges are in brackets, with any spin. With its electrons paired, each is taken at its usual charges, or, if it has none, at growing charges of both signs, up to one that is too great for it, and beyond 4 only as far as its ions' full charges lead. Unpaired electrons are tried where one of those states has a level for them. A listed state needn't be the defect's stable one anywhere in the gap, and at a high charge may include carriers that the host traps beside it. The supercell has 48 atoms, and its images lie 10.3 Å apart. There, at one mean-value k-point, away from Γ, VASP relaxed 71 defect structures with PBEsol, and then, with r²SCAN+rVV10, each defect's best at each charge that it held. A relaxation stops, often at its first step in the second functional, once it is predicted to gain under 4 meV more in the first or 8 meV in the second, and that gain is counted. One that runs out of steps may have up to 50 meV left. The size correction (after Kumagai and Oba) uses a static permittivity of 12.3 to 13.4 by axis.", "A limit is the Fermi level at which the first of these native defects costs nothing, and says nothing of whether a dopant dissolves or is shallow.", "The remaining notes are on the crystal's structure and ground state.", "The ground state's two gaps alone don't show whether spin–orbit coupling has inverted the bands.", "Without spin–orbit coupling, a narrow gap in r²SCAN+rVV10 of a compound of Sb, Te, Hg or Tl can be too wide as well as too narrow.", "With spin–orbit coupling a gap in r²SCAN+rVV10 is usually too narrow, unless the bands are inverted, so it needn't be nearer the real one than the gap without."], "caution": "Some of these results are doubtful; see the notes after them.", "values": {"host_band_gap_eV": 1.11, "p_type_limit_above_valence_band_eV": -0.23, "n_type_limit_below_conduction_band_eV": -0.12, "growth_for_these_limits": "the best for each doping"}, "structure": {"cell": {"a": 4.611, "c": 13.03}, "sites": [["Hg", "1a", 0, 0, 0], ["Cd", "1d", 0, 0, 0.5], ["Cd", "2f", 0.5, 0.5, 0.2501], ["Te", "2g", 0, 0.5, 0.1256], ["Te", "2g", 0, 0.5, 0.625]], "relaxed_in": "r²SCAN+rVV10", "starting_structure": "a calculated one from the Alexandria database"}, "ground_state": {"method": "r²SCAN+rVV10", "program": "our DFT code", "energy_above_hull_meV_per_atom": 3, "magnetic_order": "none"}, "notes_on_the_results": {"notes": ["Aligned by the mean electrostatic potential, HSE06's valence-band top lies 0.22 eV below r²SCAN+rVV10's, and its conduction-band bottom 0.20 eV above r²SCAN+rVV10's, whose gap is 0.70 eV with the supercell's settings. These values leave out spin–orbit coupling, which narrows the ground state's gap by 0.25 eV. The chemical potentials are bounded by the crystal's competing phases, calculated in our DFT code with r²SCAN+rVV10 at 0 K. Any lower form of its own formula is ignored. These energies put the crystal 3 meV per atom above its competing phases of other formulas, which is within the functional's error, so it is taken as level with them, which narrows the chemical potentials' range or fixes them.", "p-type limit: −0.23 eV, counted from the valence-band top into the gap, and so inside the band. Only with the Fermi level there would interstitial Cd (2+) cost nothing. By HSE06's edges that is too near the edge to tell whether p-type doping is hindered. This is with chemical potentials, counted from the elements at 0 K, of −0.32 eV for Hg, −1.03 eV for Cd and 0.00 eV for Te, in equilibrium with elemental Te, solid CdTe from the Materials Project and solid HgTe from the Materials Project.", "In that growth, with the Fermi level at the valence-band top, the formation energies, in the order in which the donors would pin it, are 0.45 eV for interstitial Cd (2+), 0.55 eV for interstitial Hg (2+), 0.66 eV for Te on Cd (2+), 0.69 eV for Te on Hg (2+), 0.81 eV for Hg on Te (2+), 0.91 eV for the Te vacancy (2+), 0.90 eV for Te on Cd (+, spin 1/2), 0.90 eV for Te on Hg (+, spin 1/2), 1.98 eV for Cd on Te (2+), 1.59 eV for interstitial Cd (+, spin 1/2), 1.70 eV for Hg on Te (+, spin 1/2) and 2.69 eV for Cd on Te (+, spin 1/2). Interstitial Cd (2+) has 4 Te at 2.84 to 2.92 Å, 1 Hg at 3.28 Å and 4 Cd at 3.34 Å.", "n-type limit: −0.12 eV, counted from the conduction-band bottom into the gap, and so inside the band. Only with the Fermi level there would the Cd vacancy (2−) and the Hg vacancy (2−) cost nothing. By HSE06's edges that is too near the edge to tell whether n-type doping is hindered. This is with chemical potentials, counted from the elements at 0 K, of 0.00 eV for Hg, −0.71 eV for Cd and −0.32 eV for Te, in equilibrium with elemental Hg, solid CdTe from the Materials Project and solid HgTe from the Materials Project.", "In that growth, with the Fermi level at the conduction-band bottom, the formation energies, in the order in which the acceptors would pin it, are 0.23 eV for the Cd vacancy (2−), 0.24 eV for the Hg vacancy (2−), 1.52 eV for Hg on Te (2−), 1.64 eV for the Te vacancy (2−), 2.64 eV for the Te vacancy (3−, spin 1/2), 2.89 eV for Hg on Te (3−, spin 1/2), 3.87 eV for Hg on Te (4−), 4.60 eV for Cd on Te (4−), 1.15 eV for the Cd vacancy (−, spin 1/2), 1.17 eV for the Hg vacancy (−, spin 1/2), 3.93 eV for Cd on Te (3−, spin 1/2), 2.64 eV for Cd on Te (2−), 1.72 eV for the Te vacancy (−, spin 1/2), 1.82 eV for Hg on Te (−, spin 1/2) and 2.68 eV for Cd on Te (−, spin 1/2). Where a defect costs more at a greater charge, by these energies it never takes that charge with the Fermi level in the gap. For interstitial Te (2−) there is only a rough estimate from PBEsol, by which it would pin the Fermi level later. Around the Cd vacancy (2−), its 4 nearest Te (at first 2.82 Å away) move about 0.3 Å inwards.", "Interstitial Hg (+), Te on Hg (4+), Te on Hg (3+), Te on Cd (4+), Te on Cd (3+), Hg on Te (4+), Hg on Te (3+), Cd on Te (4+) and Cd on Te (3+) are left out, since each doesn't hold that charge here, and takes electrons from the valence band or from distant atoms. Whether a defect holds a charge was tested only in PBEsol or r²SCAN, so a state that is left out might be held with the Fermi level between r²SCAN's band edge and HSE06's. The p-type limit lies beyond r²SCAN's own band edge, so such a state could pin the Fermi level sooner. A hole or an electron in a wide orbital that is made of a band's own states is taken to move with that band's edge from r²SCAN to HSE06. The formation energies above include that change, which is 0.22 eV for the Hg vacancy (−, spin 1/2), 0.22 eV for the Cd vacancy (−, spin 1/2), 0.20 eV for Hg on Te (3−, spin 1/2) and 0.20 eV for Cd on Te (3−, spin 1/2)."]}, "run_times": {"this_property": ["Our DFT code, r²SCAN single point, 2 runs (8 atoms): 8 s (32 k-points) and 12 s (128 k-points) on 4 vCPUs (AMD EPYC).", "Our DFT code, r²SCAN single point with band energies, 3 runs (8 atoms): from 11 s (100 k-points, bands at 3 k-points) to 29 s (100 k-points, bands at 63 k-points) on 4 vCPUs (AMD EPYC), summing to 52 s.", "Our DFT code, HSE06 single point (8 atoms, 50 k-points): 45 s on 16 vCPUs (AMD EPYC).", "Our DFT code, r²SCAN DFPT Γ-point phonons, permittivity and Born charges with their ground state (8 atoms, 128 k-points, further k-points of its own for the field's response): 83 s on 16 vCPUs (AMD EPYC).", "pydefect, finite-size charge corrections, 98 runs: 2 to 5 s each on 4 vCPUs, summing to 3.5 min.", "Its runs, timed or not, include those on the perfect crystal, and any on an element, but not those behind its hull of competing phases."]}}